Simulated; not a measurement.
{"formula": "RaDyAgS3", "space_group": "C2/m", "property": "refractive index and optical absorption", "method": {"name": "r²SCAN+rVV10 by independent particles, moved to HSE06's gap, without excitons, local fields, phonons or spin–orbit coupling", "program": "our DFT code", "known_error": "We have no test with 4f electrons held in the core, and in our tests on 54 other crystals with direct gaps over 1.2 eV, it missed the refractive index measured below the gap by 3% on average."}, "notes": ["The 4f electrons of Dy are held in the core, so every transition from or to them is missing, and the real crystal can absorb light below these onsets.", "The onsets share the error of HSE06's gap. In our tests on 80 compounds of Cu or Ag, HSE06 missed the measured gap by 0.35 eV on average, and was usually too narrow.", "Coordinates of k are in the reciprocal axes of the conventional cell.", "The remaining notes are on the crystal's structure and ground state.", "Nearly all the compounds of Ra from which the hull is built are copies of like elements' compounds, so a missing competing phase is likelier than usual.", "Dy is calculated as trivalent, with its 4f electrons held in the core, so their moment and levels are left out. Its PAW file is pslibrary's, regenerated with an added f projector that was set by agreement with VASP.", "r²SCAN+rVV10 puts Cu's and Ag's filled d levels too high, so such a compound's gap is typically 0.6 to 1.1 eV too narrow, and can close.", "The ground state's values with spin–orbit coupling are our DFT code's without it, plus the changes that VASP finds in r²SCAN, since our DFT code can't add it with our PAW files that hold 4f electrons in the core."], "caution": "Some of these results are doubtful; see the notes after them.", "values": {"refractive_index_at_long_wavelengths": 2.42, "electronic_permittivity": 5.84, "refractive_index_at_589_nm": 2.58, "refractive_index_at_589_nm_by_polarisation": {"nearly perpendicular to the bc plane": 2.54, "at 3° from c": 2.58, "along b": 2.62}, "birefringence_at_long_wavelengths": 0.025, "birefringence_at_589_nm": 0.082, "abbe_number": null, "onset_of_direct_absorption_at_1_per_μm_eV": 2.65, "onset_above_band_gap_eV": 0.68, "onset_of_direct_absorption_at_10_per_μm_eV": 3.51, "direct_absorption_at_589_nm_per_μm": 0.01, "efficiency_of_an_ideal_solar_cell_0.5_μm_thick_by_direct_absorption_percent": 10.9}, "structure": {"cell": {"a": 17.581, "b": 4.078, "c": 8.639, "beta": 102.44}, "sites": [["Ag", "4i", 0.0183, 0, 0.709], ["Ra", "4i", 0.3631, 0, 0.9294], ["Dy", "4i", 0.3373, 0, 0.422], ["S", "2a", 0, 0, 0], ["S", "2d", 0, 0.5, 0.5], ["S", "4i", 0.1754, 0, 0.3721], ["S", "4i", 0.174, 0, 0.7948]], "relaxed_in": "r²SCAN+rVV10", "starting_structure": "a guess, made by putting other elements into another crystal's structure, with its cell estimated from like compounds, by learned potentials and a fit to DFT's volumes"}, "ground_state": {"method": "r²SCAN+rVV10", "program": "our DFT code", "energy_above_hull_meV_per_atom": 18, "magnetic_order_without_4f_moments": "none"}, "notes_on_the_results": {"notes": ["Every transition is moved up by 0.63 eV, which makes the least direct gap 2.02 eV, as in HSE06. The band gap in HSE06 is 1.97 eV, and without phonons nothing is absorbed between the two.", "The transition across r²SCAN+rVV10's least direct gap, at the zone-boundary point k = (1, 0, 0), is forbidden or nearly so: its Kane energy 2|p|²/m is under 0.01 eV. The first transition at that point whose mean Kane energy is 1 eV or more lies 1.59 eV higher.", "Direct absorption that is under 1 per μm, but can still matter in a thick piece, begins at the least direct gap of 2.02 eV.", "Some polarisation reaches 1 per μm at 2.19 eV, and at 3.00 eV all of them do, a spread of 0.81 eV. The first polarisation lies along b and the last at 29° from a, 90° apart. In between, the strongest absorption falls back to 1.5 per μm, at 2.34 eV.", "Up to 9 eV, the mean ε₂, smoothed by 0.1 eV, has peaks of 6.6 at 4.7 eV and 7.4 at 6.7 eV.", "Light of 589 nm lies above the direct gap, so the index there is the real part of a complex one, which we haven't tested and which can change fast with the wavelength. The mean index rises by 0.1362 from 656 to 486 nm, for an Abbe number of 11.6, which doesn't count, since the crystal absorbs at or near those wavelengths.", "Sunlight (AM1.5G) offers 15.2 mA/cm² above the band gap of 1.97 eV, of which a film 500 nm thick on a mirror, with no reflection at its front, absorbs 7.2 by direct transitions. With only the radiative loss of a perfect absorber with that gap, a film's efficiency would be 10.9%."]}, "run_times": {"this_property": ["Our DFT code, HSE06 single point with band energies (12 atoms, 64 k-points, bands at 3 k-points): 4.2 min on 32 vCPUs (Intel Xeon).", "Our DFT code, r²SCAN+rVV10 single point with independent-particle optics, 2 runs (12 atoms, 60 k-points): 36 s (1 k-point for the optics, 39 empty bands) and 16 min (76 empty bands, k·p interpolation between the k-points) on 4 vCPUs (AMD EPYC).", "Together these used 3.3 vCPU-hours."]}}